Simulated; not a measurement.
{"formula": "CsPbCl3", "space_group": "Pm-3m", "property": "the elastic constants, and the bulk, shear and Young's moduli", "method": {"name": "small strains, starting from the crystal as relaxed in PBE+D3", "program": "our DFT code", "run_in": "PBE+D3", "as_run": ["Our DFT code strained the relaxed crystal, in PBE+D3."], "in_general": "The cell is strained slightly along each independent direction, its atoms are relaxed, and the elastic constants are read from the stresses, in the ground state's own method and magnetic order. The moduli are Hill's means for a dense polycrystal at 0 K. They say how a perfect crystal gives at first, and nothing of when it yields or breaks. Our DFT code, VASP or ABINIT gives the forces and stresses, and our own scripts fit the constants to them. Outside our DFT code they also relax the atoms, and they correct VASP's stress for its cutoff."}, "notes": ["Our DFT code strained the relaxed crystal, in PBE+D3."], "caution": "Some of these results are doubtful; see the notes after them.", "values": {"bulk_modulus_in_GPa": 24, "shear_modulus_in_GPa": 10, "Young's_modulus_in_GPa": 27}, "structure": {"cell": {"a": 5.668}, "sites": [["Cs", "1a", 0, 0, 0], ["Pb", "1b", 0.5, 0.5, 0.5], ["Cl", "3c", 0, 0.5, 0.5]], "relaxed_in": "PBE+D3", "starting_structure": "a calculated one from the Materials Project"}, "notes_on_the_results": {"notes": ["Elastic constants in GPa (atoms relaxed under strains of about 1%): C₁₁ = 55.7, C₁₂ = 8.0, C₄₄ = 5.2.", "A polycrystal, by Hill's mean: bulk modulus 23.9 GPa, shear modulus 10.1 GPa, Young's modulus 26.6 GPa, Poisson's ratio 0.31. The crystal is so anisotropic that the mean is only a rough guide, since Reuss's and Voigt's bounds put the shear modulus between 7.6 and 12.6 GPa."]}, "run_times": {"this_calculation": ["Our DFT code, PBE+D3 relaxation in a fixed cell for the elastic constants, 2 runs (5 atoms, 5×5×5 k-mesh, 1 step): 2 to 3 s each on 4 vCPUs (AMD EPYC)."]}}